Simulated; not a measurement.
{"formula": "CaRuRhSi2", "space_group": "I-4m2", "property": "optical response and colour of a metal", "method": {"name": "r²SCAN", "program": "dft", "known_error": "In our tests on 21 metals, its reflectance near 633 nm missed the measured one by 4 percentage points in the median, but by 19 to 28 in copper, TiN and AuAl₂, and in an earlier test by 38 in VN."}, "notes": ["The spectrum is that of independent particles, without local fields or spin–orbit coupling. The free electrons' damping isn't calculated, but taken as 0.1 eV. The transitions between bands are smeared by 0.1 eV, and their lifetimes, which would smooth peaks and dips, are left out.", "A reflectance is a flat surface's at normal incidence, and the colour is that of its mirror reflection in daylight. They and ε are means over polarisations. The film is free-standing and has that mean ε, and the sunlight is AM1.5G. The sphere is far smaller than the wavelength, and a value for a range is a mean over photon energy.", "The lowest plasmon is taken as the first energy at which ε₁ rises through zero with an ε₂ under 2, or under 5 if that zero is sharp. The strongest peak of energy loss can lie far higher. Over 8 eV ε₁ often grazes zero, so the plasmon can be many eV wide, and another zero could have counted. Its energy hasn't been tested against measurement."], "structure": {"cell": {"a": 4.138, "c": 9.771}, "sites": [["Ca", "2a", 0, 0, 0], ["Ru", "2c", 0, 0.5, 0.25], ["Rh", "2d", 0, 0.5, 0.75], ["Si", "4e", 0, 0, 0.3678]], "relaxed_in": "r²SCAN", "starting_structure": "a calculated one from the Open Quantum Materials Database"}, "values": {"unscreened_plasma_energy_of_free_electrons_eV": 4.04, "least_unscreened_plasma_energy_over_polarisations_eV": 3.71, "polarisation_of_plasmon_and_onset": "along c", "lowest_plasmon_eV": 14.75, "interband_onset_eV": null, "reflectance_percent": {"450 nm": 43, "550 nm": 49, "633 nm": 52, "650 nm": 52}, "permittivity_at_633_nm": {"ε1": 0.65, "ε2": 19}, "interband_ε2": {"0.5 eV": 26, "0.75 eV": 19, "1 eV": 16, "1.25 eV": 18, "1.5 eV": 18, "2 eV": 18, "3 eV": 12, "5 eV": 6.1}, "colour_CIELAB": {"L*": 75, "a*": 2, "b*": 5, "C*": 6}, "sunlight_absorbed_by_an_opaque_piece_percent": 49, "daylight_through_a_10_nm_film_percent": 29, "width_of_hyperbolic_range_eV": 0.0, "absorption_of_a_small_sphere_in_water_um2_per_um3": {"400 to 700 nm": 18, "700 to 1350 nm": 6.6}, "mean_interband_ε2_from_800_to_2500_nm": 19}, "ground_state": {"method": "r²SCAN", "program": "dft", "energy_above_hull_meV_per_atom": 0, "magnetic_order": "none"}, "notes_on_the_results": {"notes": ["The free electrons' plasma energy is 4.04 eV (3.7 across c and 4.6 along c). The plasmon is given for light polarised along c, where the crystal conducts best. That polarisation's ε₁ first rises through zero at 1.55 eV, but with an ε₂ of 12 that is too damped to count as a plasmon. The lowest zero that is sharp, or has little loss, is the plasmon at 14.75 eV.", "Up to 8 eV, the mean ε₂ of the transitions between bands has a local peak of 21 at 1.8 eV. For light polarised along c, the ε₂ of the transitions between bands is already over 1 at 0.3 eV, the lowest energy that is looked at, so no onset is given. A clear window, in which it stays under 1 just above the plasmon, is looked for only where the plasmon lies under 5 eV.", "At 633 nm, depending on the polarisation, it reflects 55% across c and 46% along c, a contrast of 8 points by the unrounded values.", "The absorption of a small sphere of it in water has no strong, clear peak between 0.5 and 5 eV, but rises to 58 μm² per μm³ by 5 eV. The sphere's plasmon needs ε₁ near −3.5 and a small ε₂.", "From 4.08 eV to 4.84 eV, ε₁ is negative for one polarisation and positive for another, and that is the widest of several such stretches. But to count as hyperbolic it has to be larger in size than ε₂ in both, and no such range is 0.05 eV wide. Within that stretch it comes nearest at 4.53 eV, where ε is −1.4 + 7.1i across c and 1.7 + 8.6i along c."]}, "run_times": {"this_property": ["r²SCAN single point with independent-particle optics (5 atoms, 864 k-points, 68 bands, k·p interpolation between the k-points): 54 s on 4 vCPUs (AMD EPYC)."]}}